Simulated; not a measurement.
{"series": "Fe in elemental metals, on the host's site", "what_changes": "the host", "about": "These values are gathered from the members' own records, and the series may have further members that aren't given here. A pair of members is compared in the methods that have both. The methods disagree on it if two put it in opposite orders, each by more than any stated margin, and it's otherwise too close to tell if one is within that margin. Signs are counted likewise. A percentage is null where the mean size is within the margin. Agreement between methods doesn't show that they're right.", "quantities": [{"quantity": "the solution energy from the guest's element, with the replaced atom going to its own pure element, in eV", "methods_and_checks": [{"for": ["Al", "Ti", "Cu", "Zr", "Nb", "Mo", "Ag", "Hf", "Ta", "β-Ta", "W", "β-W", "Re", "Os", "Ir", "Au"], "about": "Calculated in the DFT code at 0 K, at r²SCAN's structures, which began from a learned potential's search. The other methods are single points. These solution energies haven't been checked against measurements."}, {"for": ["V", "Co", "fcc Co", "Ni", "Pd", "Pt"], "about": "The other methods are single points. These solution energies haven't been checked against measurements."}], "members": [{"member": "Al", "r²SCAN": -0.19, "PBEsol": -0.26, "RPBE": -0.29, "optB86b-vdW": -0.25}, {"member": "Ti", "r²SCAN": 0.48, "PBEsol": 0.49, "RPBE": 0.43, "optB86b-vdW": 0.44}, {"member": "V"}, {"member": "Co"}, {"member": "fcc Co"}, {"member": "Ni"}, {"member": "Cu", "r²SCAN": 0.71, "PBEsol": 0.87, "RPBE": 0.75, "optB86b-vdW": 0.83}, {"member": "Zr", "r²SCAN": 0.97, "PBEsol": 1.06, "RPBE": 0.9, "optB86b-vdW": 0.98}, {"member": "Nb", "r²SCAN": 0.4, "PBEsol": 0.05, "RPBE": 0.13, "optB86b-vdW": 0.06}, {"member": "Mo", "r²SCAN": 0.61, "PBEsol": 0.64, "RPBE": 0.56, "optB86b-vdW": 0.61}, {"member": "Pd"}, {"member": "Ag", "r²SCAN": 1.22, "PBEsol": 1.33, "RPBE": 1.3, "optB86b-vdW": 1.38}, {"member": "Hf", "r²SCAN": 0.99, "PBEsol": 1.09, "RPBE": 0.94, "optB86b-vdW": 1.02}, {"member": "Ta", "r²SCAN": 0.41, "PBEsol": 0.06, "RPBE": 0.11, "optB86b-vdW": 0.07}, {"member": "β-Ta", "r²SCAN": 0.18, "PBEsol": -0.22, "RPBE": -0.08, "optB86b-vdW": -0.19}, {"member": "W", "r²SCAN": 0.76, "PBEsol": 0.77, "RPBE": 0.67, "optB86b-vdW": 0.73}, {"member": "β-W", "r²SCAN": 0.61, "PBEsol": 0.34, "RPBE": 0.42, "optB86b-vdW": 0.38}, {"member": "Re", "r²SCAN": 0.6, "PBEsol": 0.18, "RPBE": 0.28, "optB86b-vdW": 0.22}, {"member": "Os", "r²SCAN": 0.54, "PBEsol": 0.17, "RPBE": 0.27, "optB86b-vdW": 0.21}, {"member": "Ir", "r²SCAN": -0.36, "PBEsol": -0.35, "RPBE": -0.37, "optB86b-vdW": -0.33}, {"member": "Pt"}, {"member": "Au", "r²SCAN": 0.39, "PBEsol": 0.57, "RPBE": 0.5, "optB86b-vdW": 0.59}]}, {"quantity": "the migration barrier of the guest and a vacancy as a pair, along the easiest direction, in eV", "methods_and_checks": [{"for": ["Al", "Ti", "Cu", "Zr", "Nb", "Mo", "Ag", "Hf", "Ta", "W", "β-W", "Re", "Os", "Ir", "Au"], "about": "Calculated in the DFT code at 0 K, at r²SCAN's structures, which began from a learned potential's search. The other methods are single points. In metals, solutes' activation energies by vacancies were on average 6% off the measured ones, and their differences 74%. That misses our mark for the differences."}, {"for": ["V", "Co", "fcc Co", "Ni", "Pd", "Pt"], "about": "The other methods are single points. In metals, solutes' activation energies by vacancies were on average 6% off the measured ones, and their differences 74%. That misses our mark for the differences."}], "members": [{"member": "Al", "r²SCAN": 1.32, "PBEsol": 1.36, "RPBE": 1.17, "optB86b-vdW": 1.26}, {"member": "Ti", "note": "Its own record lists a doubt.", "r²SCAN": 0.85, "PBEsol": 0.62, "RPBE": 0.63, "optB86b-vdW": 0.6}, {"member": "V"}, {"member": "Co"}, {"member": "fcc Co"}, {"member": "Ni"}, {"member": "Cu", "r²SCAN": 0.79, "PBEsol": 0.88, "RPBE": 0.73, "optB86b-vdW": 0.8}, {"member": "Zr", "r²SCAN": 0.88, "PBEsol": 0.72, "RPBE": 0.68, "optB86b-vdW": 0.69}, {"member": "Nb", "r²SCAN": 1.23, "PBEsol": 1.59, "RPBE": 1.28, "optB86b-vdW": 1.5}, {"member": "Mo", "r²SCAN": 1.31, "PBEsol": 1.06, "RPBE": 1.09, "optB86b-vdW": 1.03}, {"member": "Pd"}, {"member": "Ag", "r²SCAN": 0.69, "PBEsol": 0.86, "RPBE": 0.67, "optB86b-vdW": 0.78}, {"member": "Hf", "r²SCAN": 0.87, "PBEsol": 0.69, "RPBE": 0.66, "optB86b-vdW": 0.66}, {"member": "Ta", "r²SCAN": 1.31, "PBEsol": 1.64, "RPBE": 1.38, "optB86b-vdW": 1.56}, {"member": "W", "r²SCAN": 1.87, "PBEsol": 1.61, "RPBE": 1.6, "optB86b-vdW": 1.6}, {"member": "β-W", "r²SCAN": 3.01, "PBEsol": 2.83, "RPBE": 2.79, "optB86b-vdW": 2.74}, {"member": "Re", "r²SCAN": 1.61, "PBEsol": 1.74, "RPBE": 1.53, "optB86b-vdW": 1.63}, {"member": "Os", "r²SCAN": 2.93, "PBEsol": 2.83, "RPBE": 2.67, "optB86b-vdW": 2.69}, {"member": "Ir", "r²SCAN": 2.41, "PBEsol": 2.52, "RPBE": 2.24, "optB86b-vdW": 2.32}, {"member": "Pt"}, {"member": "Au", "r²SCAN": 0.65, "PBEsol": 0.95, "RPBE": 0.72, "optB86b-vdW": 0.84}]}, {"quantity": "the activation energy with equilibrium vacancies, in eV", "methods_and_checks": [{"for": ["Al", "Ti", "Cu", "Zr", "Nb", "Mo", "Ag", "Hf", "Ta", "W", "β-W", "Re", "Os", "Ir", "Au"], "about": "Calculated in the DFT code at 0 K, at r²SCAN's structures, which began from a learned potential's search. The other methods are single points. In metals, solutes' activation energies by vacancies were on average 6% off the measured ones, and their differences 74%. That misses our mark for the differences."}, {"for": ["V", "Co", "fcc Co", "Ni", "Pd", "Pt"], "about": "The other methods are single points. In metals, solutes' activation energies by vacancies were on average 6% off the measured ones, and their differences 74%. That misses our mark for the differences."}], "members": [{"member": "Al", "r²SCAN": 2.06, "PBEsol": 2.05, "RPBE": 1.73, "optB86b-vdW": 1.79}, {"member": "Ti", "note": "Its own record lists a doubt.", "r²SCAN": 3.05, "PBEsol": 2.77, "RPBE": 2.65, "optB86b-vdW": 2.71}, {"member": "V"}, {"member": "Co"}, {"member": "fcc Co"}, {"member": "Ni"}, {"member": "Cu", "r²SCAN": 1.93, "PBEsol": 2.1, "RPBE": 1.68, "optB86b-vdW": 1.92}, {"member": "Zr", "r²SCAN": 3.12, "PBEsol": 2.84, "RPBE": 2.68, "optB86b-vdW": 2.79}, {"member": "Nb", "r²SCAN": 3.73, "PBEsol": 4.14, "RPBE": 3.61, "optB86b-vdW": 3.99}, {"member": "Mo", "r²SCAN": 4.35, "PBEsol": 3.99, "RPBE": 3.81, "optB86b-vdW": 3.88}, {"member": "Pd"}, {"member": "Ag", "r²SCAN": 1.52, "PBEsol": 1.87, "RPBE": 1.29, "optB86b-vdW": 1.72}, {"member": "Hf", "r²SCAN": 3.33, "PBEsol": 3.0, "RPBE": 2.86, "optB86b-vdW": 2.93}, {"member": "Ta", "r²SCAN": 4.13, "PBEsol": 4.55, "RPBE": 3.97, "optB86b-vdW": 4.38}, {"member": "W", "r²SCAN": 5.4, "PBEsol": 4.97, "RPBE": 4.78, "optB86b-vdW": 4.83}, {"member": "β-W", "r²SCAN": 6.73, "PBEsol": 6.56, "RPBE": 6.21, "optB86b-vdW": 6.33}, {"member": "Re", "r²SCAN": 4.76, "PBEsol": 5.2, "RPBE": 4.6, "optB86b-vdW": 4.93}, {"member": "Os", "r²SCAN": 6.04, "PBEsol": 6.39, "RPBE": 5.72, "optB86b-vdW": 6.04}, {"member": "Ir", "r²SCAN": 4.12, "PBEsol": 4.46, "RPBE": 3.78, "optB86b-vdW": 4.15}, {"member": "Pt"}, {"member": "Au", "r²SCAN": 1.06, "PBEsol": 1.6, "RPBE": 0.98, "optB86b-vdW": 1.44}]}, {"quantity": "the binding energy of the lowest pair of the guest and a vacancy, positive where they attract, in eV", "methods_and_checks": [{"for": ["Al", "Ti", "Cu", "Zr", "Nb", "Mo", "Ag", "Hf", "Ta", "W", "β-W", "Re", "Os", "Ir", "Au"], "about": "Calculated in the DFT code at 0 K, at r²SCAN's structures, which began from a learned potential's search. The other methods are single points. In metals, solutes' activation energies by vacancies were on average 6% off the measured ones, and their differences 74%. That misses our mark for the differences."}, {"for": ["V", "Co", "fcc Co", "Ni", "Pd", "Pt"], "about": "The other methods are single points. In metals, solutes' activation energies by vacancies were on average 6% off the measured ones, and their differences 74%. That misses our mark for the differences."}], "members": [{"member": "Al", "r²SCAN": 0.0, "PBEsol": 0.01, "RPBE": -0.02, "optB86b-vdW": -0.01}, {"member": "Ti", "note": "Its own record lists a doubt.", "r²SCAN": 0.14, "PBEsol": 0.07, "RPBE": 0.07, "optB86b-vdW": 0.07}, {"member": "V"}, {"member": "Co"}, {"member": "fcc Co"}, {"member": "Ni"}, {"member": "Cu", "r²SCAN": 0.01, "PBEsol": 0.03, "RPBE": 0.02, "optB86b-vdW": 0.02}, {"member": "Zr", "r²SCAN": 0.05, "PBEsol": 0.06, "RPBE": 0.05, "optB86b-vdW": 0.06}, {"member": "Nb", "r²SCAN": 0.28, "PBEsol": 0.31, "RPBE": 0.28, "optB86b-vdW": 0.31}, {"member": "Mo", "r²SCAN": 0.07, "PBEsol": 0.05, "RPBE": 0.07, "optB86b-vdW": 0.05}, {"member": "Pd"}, {"member": "Ag", "r²SCAN": 0.0, "PBEsol": -0.02, "RPBE": 0.02, "optB86b-vdW": 0.01}, {"member": "Hf", "r²SCAN": 0.05, "PBEsol": 0.04, "RPBE": 0.05, "optB86b-vdW": 0.05}, {"member": "Ta", "r²SCAN": 0.35, "PBEsol": 0.37, "RPBE": 0.35, "optB86b-vdW": 0.37}, {"member": "W", "r²SCAN": 0.08, "PBEsol": 0.05, "RPBE": 0.06, "optB86b-vdW": 0.04}, {"member": "β-W", "r²SCAN": 0.05, "PBEsol": 0.02, "RPBE": 0.05, "optB86b-vdW": 0.02}, {"member": "Re", "r²SCAN": 0.11, "PBEsol": 0.04, "RPBE": 0.05, "optB86b-vdW": 0.04}, {"member": "Os", "r²SCAN": 0.16, "PBEsol": -0.07, "RPBE": 0.03, "optB86b-vdW": -0.04}, {"member": "Ir", "r²SCAN": -0.05, "PBEsol": -0.11, "RPBE": -0.06, "optB86b-vdW": -0.08}, {"member": "Pt"}, {"member": "Au", "r²SCAN": 0.02, "PBEsol": 0.01, "RPBE": 0.02, "optB86b-vdW": 0.02}]}]}